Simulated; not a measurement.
{"what": "The passage of one Sn atom through monolayer 1T-SnS₂ with one S vacancy in the upper face.", "series": ["Metals through monolayer 1T-SnS₂ with one S vacancy in the upper face (the metal changes)", "Sn through openings in monolayer 1T-SnS₂ (the opening changes)", "Sn through sheets with one chalcogen vacancy in the upper face (the sheet changes)"], "method": "Plane-wave PAW DFT in our DFT code, with a smooth cutoff about 330 eV, Gaussian smearing of 0.01 eV, a dipole correction and a search for lower electronic states at each minimum and top. Structures, and every value that names no other method, are from r²SCAN+rVV10 on Γ alone, at its own lattice constant. The values of HSE06+rVV10, rev-vdW-DF2, RPBE are single points at those structures, and not their own minima or saddles. HSE06's rVV10 has our DFT code's own fitted damping. RPBE has no dispersion. Each value under energies includes the change that r²SCAN+rVV10 gave on a Γ-centred 3×3 k-mesh. The periodic cell is neutral, with one guest, and the sheet free-standing, with no substrate, metal film or field. Energies are static, with no zero-point or thermal terms, and with collinear spin and no spin–orbit coupling.", "search": "The learned potential PET-MAD-S 1.6 proposed the structures: it dropped the atom on up to ten spots of each face (or of one, where they're alike) and put it at 16 random places in the sheet, all within 2.7 Å of the defect's middle, and relaxed 13 ways through, of which 2 had their minima relaxed in DFT. The minima and tops given here were then relaxed in r²SCAN+rVV10, with every atom free and the cell fixed, the tops by a climbing elastic band. The atom was also dropped into the widest channel in r²SCAN+rVV10 itself. The path is the lowest over all those hops, which may be joined through copies by symmetry. Hops that looked far lower than the highest weren't climbed. No path was tried on which the atom stays behind in place of one of the sheet's, so a lower route may exist. The landings and the path were chosen on the coarser k-mesh. In choosing the deepest minimum, two more within 0.15 eV of the lowest were also compared on the finer one.", "lab_check": "The barriers are unchecked, as we found no measured one for a metal's passage through a known opening. Against related measurements, mostly on supported sheets or bulk crystals, r²SCAN+rVV10 missed two of our marks. Taking a top under the free atom's energy plus 0.3 eV as passable, it gave 4 of 5 reported outcomes (3 of them inferred with DFT's help), but not the only one that was blocked, Au at bilayer silica. For K on graphene it gave a binding 46% (0.46 eV) stronger, and a height just over 7% lower, than those on graphite, against marks of 25% and 7%. It met our marks on 6 bond lengths in graphene's holes (1.2% off on average; 4 are EXAFS fits of N-doped carbon powders) and on adatoms' sites and magnetism (5 of 6 right, but not Co's site).", "known_errors": "The search can miss a lower path or minimum. A second one, with other random starts and twice the effort, moved 5 of 58 random cases' barriers by over 0.1 eV: one down by 0.4 eV (53%), and four up by 8 to 14%. Another learned potential led DFT to a barrier over 0.1 eV lower in 2 of 27 (by 4 to 5%), and to such a deeper minimum in 1 of 28 (by 7% of its binding). Cells about twice as large moved 10 barriers by 0.05 eV on average (1.5% of their mean, but 45% of the smallest), and their binding energies by up to 7%, though the cases that depend most on the k-mesh weren't among them. In 4 cases VASP, on the same structures, differed by up to 0.02 eV in the barrier (at most 8%) and up to 0.13 eV in the binding energy (29% of that one).", "definitions": "A minimum counts if the guest has pulled none of the sheet's atoms from its place and lies within 3.5 Å of the defect's axis, or else only where no other was found. A landing is the lowest such one that an atom dropped from that side relaxed into, which can lie within the sheet, or at which the proposed paths stopped at over 2.0 Å from the middle on that side, if the way from there has the same top. A barrier is the path's top over that landing, so it leaves out the energy to get away again afterwards. The binding energy is the free atom's and the empty sheet's, less that of the deepest minimum that counts, which needn't lie on the path. A height is over the sheet's middle plane, as that lies about the atom. The solid metal is β-Sn. An atom is out of its place if it has lost over half of its bonds or, except at a landing, if the guest has taken its site. Such exchanges weren't searched for, and can lie much deeper.", "empty_sheet": {"cell": "Sn16S31", "unstrained_lattice_constant_A": 3.655, "faces_are_alike": false, "widest_straight_channel_radius_to_the_nuclei_A": 1.97, "cell_moment_muB": {"r²SCAN+rVV10": 0.0, "HSE06+rVV10": 0.0, "rev-vdW-DF2": 0.0, "RPBE": 0.0}, "highest_filled_and_lowest_empty_level_from_the_upper_vacuum_eV": {"r²SCAN+rVV10": [-6.21, -5.1], "HSE06+rVV10": [-6.47, -4.92]}, "about": "This is the lowest form that was found from starts near the plain cut. One whose atoms have hopped to other sites could be lower.", "largest_move_as_the_opening_relaxed_A": 0.54}, "free_atom_moment_muB": {"r²SCAN+rVV10": 2.0, "HSE06+rVV10": 2.0, "rev-vdW-DF2": 2.0, "RPBE": 2.0}, "energies": {"barrier_from_above_eV": {"r²SCAN+rVV10": 2.41, "HSE06+rVV10": 2.35, "rev-vdW-DF2": 2.34, "RPBE": 2.46}, "barrier_from_below_eV": {"r²SCAN+rVV10": 2.32, "HSE06+rVV10": 2.25, "rev-vdW-DF2": 2.4, "RPBE": 2.51}, "binding_energy_eV": {"r²SCAN+rVV10": 3.43, "HSE06+rVV10": 3.52, "rev-vdW-DF2": 3.51, "RPBE": 2.79}, "top_over_the_free_atom_eV": {"r²SCAN+rVV10": -1.01, "HSE06+rVV10": -1.16, "rev-vdW-DF2": -1.17, "RPBE": -0.32}, "deepest_minimum_over_the_solid_metal_eV": {"r²SCAN+rVV10": -0.04}, "top_over_the_solid_metal_eV": {"r²SCAN+rVV10": 2.38}, "deepest_minimum_over_an_adatom_on_the_perfect_sheet_eV": {"r²SCAN+rVV10": -1.08, "HSE06+rVV10": -1.24, "rev-vdW-DF2": -0.78, "RPBE": -0.85}, "top_over_an_adatom_on_the_perfect_sheet_eV": {"r²SCAN+rVV10": 1.33, "HSE06+rVV10": 1.11, "rev-vdW-DF2": 1.57, "RPBE": 1.62}}, "rates": {"about": "log₁₀ of the passages a second of an atom at the upper landing, by Arrhenius's law with an assumed, and not calculated, attempt frequency of 10¹³ per second. It leaves out getting away on the far side, and the atom's leaving by easier ways.", "at_100_C": {"r²SCAN+rVV10": -19.5, "HSE06+rVV10": -18.7, "rev-vdW-DF2": -18.6, "RPBE": -20.2, "spread_in_decades": 1.6}, "at_400_C": {"r²SCAN+rVV10": -5.0, "HSE06+rVV10": -4.6, "rev-vdW-DF2": -4.5, "RPBE": -5.4, "spread_in_decades": 0.9}}, "landing_from_above": {"nearest_neighbours_A": {"S": [2.62, 2.63], "Sn": [2.85]}, "guest_hirshfeld_moment_muB": 0.0, "guest_bader_charge_e": 0.8, "sheet_bonds_opened": ["S–Sn from 2.54 to 3.39 Å", "S–Sn from 2.57 to 3.33 Å"], "largest_move_of_a_sheet_atom_A": 0.53, "cell_moment_muB": {"r²SCAN+rVV10": 0.0, "HSE06+rVV10": 0.0, "rev-vdW-DF2": 0.0, "RPBE": 0.0}, "highest_filled_and_lowest_empty_level_from_the_upper_vacuum_eV": {"r²SCAN+rVV10": [-5.85, -4.94], "HSE06+rVV10": [-6.06, -4.76]}}, "landing_from_below": {"height_A": -3.31, "nearest_neighbours_A": {"S": [2.51, 2.62, 2.68]}, "guest_hirshfeld_moment_muB": 0.0, "guest_bader_charge_e": 1.08, "largest_move_of_a_sheet_atom_A": 0.68, "cell_moment_muB": {"r²SCAN+rVV10": 0.0, "HSE06+rVV10": 0.0, "rev-vdW-DF2": 0.0, "RPBE": 0.0}, "highest_filled_and_lowest_empty_level_from_the_upper_vacuum_eV": {"r²SCAN+rVV10": [-5.82, -5.11], "HSE06+rVV10": [-6.01, -4.93]}}, "top_of_the_path": {"height_A": 0.21, "nearest_neighbours_A": {"S": [2.51, 2.63], "Sn": [2.68, 2.84, 2.86]}, "guest_hirshfeld_moment_muB": 0.0, "guest_bader_charge_e": 0.66, "sheet_bonds_opened": ["S–Sn from 2.55 to 3.75 Å", "S–Sn from 2.44 to 3.55 Å"], "largest_move_of_a_sheet_atom_A": 1.88, "cell_moment_muB": {"r²SCAN+rVV10": 0.0, "HSE06+rVV10": 0.0, "rev-vdW-DF2": 0.0, "RPBE": 0.0}, "highest_filled_and_lowest_empty_level_from_the_upper_vacuum_eV": {"r²SCAN+rVV10": [-5.68, -5.02], "HSE06+rVV10": [-5.81, -4.86]}, "energy_of_bending_the_sheet_alone_eV": 3.57}, "lower_minimum_away_from_the_opening": {"under_the_deepest_that_counts_eV": 0.06, "height_A": -3.18, "from_the_axis_A": 3.72, "nearest_neighbours_A": {"S": [2.52, 2.63, 2.64]}, "sheet_bonds_made": ["S–Sn from 2.90 to 2.47 Å", "S–Sn from 2.90 to 2.47 Å"]}, "path": {"about": "From above to below, in r²SCAN+rVV10, without the finer mesh. Energies count from the landing from above, and the images' include the smearing's entropy.", "steps": [{"minimum_eV": 0.0, "nearest_neighbours_A": {"S": [2.62, 2.63], "Sn": [2.85]}}, {"hop": "climbed", "top_eV": 2.22, "images_height_A": [2.57, 2.53, 1.8, 0.81, 0.85, 0.21, -1.03, -1.15, -3.03], "images_eV": [0.0, 0.58, 1.28, 2.17, 0.4, 2.22, 1.78, 2.15, 0.07], "images_cell_moment_muB": [0, 0, 0, 0, 0, 0, 0, 0, 0], "its_dips_relaxed": [{"minimum_eV": 0.1, "height_A": 0.89, "nearest_neighbours_A": {"S": [2.58, 2.63, 2.72]}}, {"minimum_eV": 1.74, "height_A": -1.29, "nearest_neighbours_A": {"S": [2.38, 2.4], "Sn": [2.75, 2.78]}}]}, {"minimum_eV": 0.07, "height_A": -3.03, "nearest_neighbours_A": {"S": [2.49, 2.65, 2.66]}}, {"hop": "climbed", "top_eV": 0.31, "images_height_A": [-3.03, -3.03, -3.04, -3.04, -3.06, -3.09, -3.11, -3.12], "images_eV": [0.07, 0.08, 0.1, 0.13, 0.2, 0.28, 0.31, 0.31], "images_cell_moment_muB": [0, 0, 0, 0, 0, 0, 0, 0]}, {"minimum_eV": 0.31, "height_A": -3.12, "nearest_neighbours_A": {"S": [2.54, 2.55, 2.73]}}, {"hop": "not climbed, as it looked far lower than the highest"}, {"minimum_eV": 0.05, "height_A": -3.31, "nearest_neighbours_A": {"S": [2.51, 2.62, 2.68]}}], "crosses_this_far_from_the_axis_A": 0.5, "higher_paths_tops_eV": [2.26]}, "structures": {"about": "Cartesian positions in Å, from r²SCAN+rVV10, of the guest and of 24 of the sheet's atoms about its way.", "cell": [[14.62, 0.0, 0.0], [-7.31, 12.662, 0.0], [0.0, 0.0, 17.0]], "empty": ["Sn -1.66 0.96 0.51", "S -1.89 -1.12 -1.50", "Sn -3.61 4.19 0.14", "S -1.78 3.39 1.67", "S -3.45 1.99 -1.14", "Sn -0.08 -2.30 -0.35", "S 1.70 -3.05 1.30", "S 0.00 -4.39 -1.63", "Sn 1.95 1.22 -0.35", "S 3.49 0.05 1.30", "S 1.73 -1.00 -1.58", "Sn -0.02 4.22 0.03", "S 1.86 3.09 1.40", "S 0.03 2.20 -1.50", "S -1.86 5.27 -1.41", "Sn 3.62 -2.09 -0.10", "Sn 5.52 1.06 -0.05", "S 5.47 -1.04 -1.51", "Sn 3.67 4.26 -0.01", "S 3.81 2.20 -1.63", "S 1.82 5.29 -1.45", "S -3.83 -0.15 1.67", "Sn -3.67 -2.10 0.03", "S -1.75 -3.16 1.40"], "landing_from_above": ["Sn 1.48 0.85 2.18", "Sn -1.73 1.03 0.31", "S -1.85 -1.13 -1.58", "Sn -3.64 4.22 0.11", "S -1.82 3.39 1.64", "S -3.55 2.05 -1.24", "Sn -0.05 -2.34 -0.49", "S 1.66 -2.98 1.26", "S 0.00 -4.46 -1.68", "Sn 1.65 1.03 -0.65", "S 3.85 -0.15 1.64", "S 1.85 -1.18 -1.78", "Sn -0.03 4.25 0.05", "S 1.82 3.39 1.69", "S -0.07 2.39 -1.68", "S -1.86 5.30 -1.41", "Sn 3.66 -2.10 -0.05", "Sn 5.50 1.06 0.08", "S 5.49 -1.03 -1.43", "Sn 3.64 4.22 0.09", "S 3.72 2.14 -1.46", "S 1.84 5.28 -1.38", "S -3.76 -0.14 1.61", "Sn -3.64 -2.10 -0.01", "S -1.71 -3.13 1.33"], "landing_from_below": ["Sn -1.77 1.25 -2.98", "Sn -1.67 1.02 0.62", "S -1.86 -1.10 -1.69", "Sn -3.62 4.29 0.15", "S -1.82 3.41 1.68", "S -3.49 2.03 -1.16", "Sn 0.05 -2.30 -0.55", "S 1.70 -3.10 1.25", "S 0.01 -4.45 -1.74", "Sn 1.74 0.99 0.25", "S 3.78 -0.16 1.55", "S 1.86 -1.13 -1.68", "Sn -0.01 4.29 0.08", "S 1.81 3.37 1.57", "S 0.03 2.28 -1.56", "S -1.85 5.27 -1.40", "Sn 3.64 -2.09 -0.09", "Sn 5.44 1.04 0.06", "S 5.50 -1.03 -1.49", "Sn 3.63 4.21 0.05", "S 3.58 2.06 -1.32", "S 1.81 5.28 -1.45", "S -3.82 -0.16 1.63", "Sn -3.69 -2.09 -0.04", "S -1.67 -3.02 1.20"], "top_of_the_path": ["Sn 0.27 0.40 0.19", "Sn -2.18 1.01 -1.11", "S -2.03 -1.49 -2.16", "Sn -3.64 4.20 -0.10", "S -1.86 3.02 1.24", "S -4.14 2.33 -1.92", "Sn -0.16 -2.31 -0.60", "S 1.64 -3.09 1.34", "S -0.02 -4.47 -1.72", "Sn 2.42 1.37 1.46", "S 4.08 -0.22 2.11", "S 1.85 -0.96 -1.41", "Sn -0.06 4.21 0.04", "S 1.96 3.62 2.16", "S 0.56 2.30 -1.42", "S -1.80 5.28 -1.51", "Sn 3.60 -2.12 0.13", "Sn 5.61 1.08 0.34", "S 5.37 -0.98 -1.26", "Sn 3.73 4.32 0.40", "S 3.52 1.99 -0.70", "S 1.91 5.19 -1.21", "S -3.55 -0.01 0.91", "Sn -3.75 -2.17 -0.39", "S -1.84 -3.05 1.12"]}, "run_times": ["relaxation with r²SCAN+rVV10 in our DFT code (3 atoms): 7 s on 8 vCPUs (AMD EPYC).", "starting structures, relaxed by the learned potential PET-MAD-S 1.6 (47 atoms): 28 s on 4 vCPUs (AMD EPYC).", "r²SCAN+rVV10 relaxations in our DFT code, with searches for lower electronic states, 31 runs (47 to 48 atoms): 24 to 268 s each on 16 vCPUs (AMD EPYC, Intel Xeon).", "a search for resting places and paths, by the learned potential PET-MAD-S 1.6 (48 atoms): 822 s on 8 vCPUs (AMD EPYC).", "r²SCAN+rVV10 climbing elastic band in our DFT code, with a search for lower electronic states at its top, 4 runs (48 atoms): 235 to 1,058 s each on 16 vCPUs (AMD EPYC, Intel Xeon).", "single points in our DFT code, with searches for lower electronic states, by r²SCAN+rVV10, rev-vdW-DF2, RPBE, 7 runs (1 to 48 atoms): 94 to 309 s each on 16 vCPUs (AMD EPYC, AMD EPYC 9755, Intel Xeon, Intel Xeon 6975P-C).", "HSE06+rVV10 single point in our DFT code, started from r²SCAN+rVV10's, with searches for lower electronic states, 3 runs (48 atoms): 17 to 27 s each on one H100.", "single points in our DFT code, with searches for lower electronic states, by r²SCAN+rVV10 (47 atoms): 97 s on 16 vCPUs (AMD EPYC).", "HSE06+rVV10 single point in our DFT code, started from r²SCAN+rVV10's, with searches for lower electronic states, 2 runs (1 to 47 atoms): 17 to 22 s each on one H200.", "r²SCAN+rVV10 relaxation of the solid metal in our DFT code (2 atoms): 19 s on 8 vCPUs (AMD EPYC)."]}